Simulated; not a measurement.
{"formula": "BiInV2O8", "space_group": "P-3m1", "property": "electronic permittivity and Born charges", "method": {"name": "HSE06 perturbation theory, with the ions held, on the structure from r²SCAN", "program": "dft", "known_error": "In our tests of HSE06 on 19 crystals without moments, the electronic permittivity was typically 2% from the measured one, and at worst 35% too low."}, "notes": ["The indices and the reflectance, at normal incidence, hold well below the gap and above the vibrations, and the polarisability is by Clausius and Mossotti's relation. A single permittivity is a mean over directions, and the single index and the reflectance follow from the mean electronic permittivity. The principal indices are listed lowest first, and the birefringence is their spread.", "Tensors have x along a and y in the plane of a and b, and a Born tensor is that of the atom at its site's listed position, with a row for each direction of the field. An element's sites are numbered in the structure's order.", "The values leave out spin–orbit coupling.", "The remaining notes are on the crystal's structure and ground state.", "With spin–orbit coupling a gap in r²SCAN is usually too narrow, so it needn't be nearer the real one than the gap without."], "caution": "Some of these results are doubtful; see the notes after them.", "values": {"electronic_permittivity": 3.94, "refractive_index": 1.99, "principal_refractive_indices": [1.883, 2.036, 2.036], "birefringence": 0.152, "reflectance_below_the_gap": 0.109, "electronic_polarisability_Å3_per_formula_unit": 21.4, "electronic_permittivity_tensor": [[4.14, 0, 0], [0, 4.14, 0], [0, 0, 3.55]], "born_charges_e": [{"site": "Bi", "mean": 4.62, "tensor": [[4.6, 0, 0], [0, 4.6, 0], [0, 0, 4.66]]}, {"site": "In", "mean": 4.3, "tensor": [[3.83, 0, 0], [0, 3.83, 0], [0, 0, 5.24]]}, {"site": "V", "mean": 4.02, "tensor": [[4.97, 0, 0], [0, 4.97, 0], [0, 0, 2.12]]}, {"site": "O1", "mean": -1.05, "tensor": [[-0.73, 0, 0], [0, -0.73, 0], [0, 0, -1.7]]}, {"site": "O2", "mean": -2.48, "tensor": [[-3.81, 1.72, 0.2], [1.72, -1.83, -0.11], [0.28, -0.16, -1.79]]}]}, "structure": {"cell": {"a": 5.658, "c": 6.529}, "sites": [["Bi", "1a", 0, 0, 0], ["In", "1b", 0, 0, 0.5], ["V", "2d", "1/3", "2/3", 0.2037], ["O", "2d", "1/3", "2/3", 0.9563], ["O", "6i", 0.1618, 0.8382, 0.278]], "relaxed_in": "r²SCAN", "starting_structure": "a calculated one from the Alexandria database"}, "ground_state": {"method": "r²SCAN", "program": "dft", "energy_above_hull_meV_per_atom": 87, "magnetic_order": "none"}, "notes_on_the_results": {"notes": ["The structure's stability wasn't tested in HSE06. In r²SCAN a vibration at Γ is imaginary, at 53i cm⁻¹.", "The remaining notes are on the crystal's structure and ground state.", "Without spin–orbit coupling, a wide gap in r²SCAN of an oxide of Bi is typically within about 10% of the measured edge of absorption."]}, "run_times": {"this_property": ["HSE06 single point (12 atoms, 18 k-points): 10 s on 16 vCPUs (Intel Xeon).", "HSE06 DFPT permittivity and Born charges with their ground state (12 atoms, 18 k-points, further k-points of its own for the field's response): 37 s on 16 vCPUs (Intel Xeon).", "Together these used 13 vCPU-minutes."]}}